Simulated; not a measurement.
{"material": "amorphous Sc₀.₈Ga₀.₂O₁.₅ on GaN", "family": "amorphous insulators on GaN and silicon carbide", "design": {"channel": "GaN", "host": "Sc", "guest": "Ga", "share": 0.2, "nitrogen": 0}, "what": "one cell of amorphous Sc₀.₈Ga₀.₂O₁.₅", "formula": "Ga9Sc35O66", "method": "Quenched from the melt with the learned potential PET-MAD, which also gave the vibrations, and relaxed with its cell in r²SCAN (our DFT code). The gap with vibrations is from one snapshot, so its difference from the gap at rest is noisy. A gap is at Γ. It passes over one filled level for every 20 anions, and up to as many empty ones that are spread over fewer than ten atoms. Our DFT code is version 0.2.0, and VASP is version 6.6.1, in our patched build r10. PET-MAD gives forces in two ways, as the gradient of its energy and by a quicker direct prediction, which needn't agree with it. This cell was quenched with the gradient, and the glasses in the method's own check against measurements with the direct forces. The optical permittivity is from r²SCAN in VASP.", "check_against_measurements": {"summary": "Barriers for holes were compared with 18 photoemission values from three groups, mostly of simple oxides on GaN. A change of insulator within one group's values was 0.63 eV off, against 1.03 eV for predicting no change, but among the metal oxides alone it was hardly better than predicting no change. Barriers for electrons failed the same check (1.6 eV off, no better than no change), and oxynitrides, the interface's own dipole and the other properties are unchecked.", "properties": {"barrier for holes": {"bar": "missed, with an error in a change of 0.63 eV, where 0.5 was allowed and predicting no change gives 1.03", "least_change_taken_as_resolved": "0.65 eV"}}, "failed": {"barrier for electrons": "an error in a change of 1.63 eV, against a bar of 0.50 and 1.60 for predicting no change"}}, "known_limit": "Against 12 measured cases on GaN and SiC, ten of this method's conduction edges were within about 0.8 eV, as often high as low. MgO's was about 3 eV too low, and that of an oxide of Al and Ti 1.5 eV too high. So a change in the barrier for electrons between insulators was no better than predicting none.", "caveats": ["By our own rule, a cell is partly crystallised if its cations' strongest Bragg peak is over half a perfect crystal's. Glassy ones have 0.15 to 0.4 of it, and some lie between.", "The hybrid's gaps of these glasses can miss those of real films by about 2 eV either way. Silica's is 9.9 eV against a measured 8.9 (Afanas'ev and Stesmans, 2000), and MgO's barriers on GaN are 2.3 eV for holes and 0.1 for electrons, against a measured 1.2 and 2.8 (Supardan and colleagues, 2019)."], "quench_ps": 14.1, "partly_crystallised": false, "density_g_cm3": 3.988, "optical_permittivity_zz": 4.062, "gap_ev": {"r2scan": 4.237, "hse06": 5.309, "dielectric_dependent_pbe0": 6.018, "dielectric_dependent_pbe0_with_vibrations": 5.846}, "cations": {"Ga": {"anions_around": 4.667, "median_bond_angstrom": 1.894}, "Sc": {"anions_around": 5.857, "median_bond_angstrom": 2.109}}, "largest_force_left_ev_angstrom": 0.058, "structure_from_learned_potential": {"lattice_angstrom": [[11.163, 0.0, 0.0], [0.0, 11.163, 0.0], [0.0, 0.0, 11.163]], "sites_fractional": [["O", 0.8326, 0.6409, 0.7216], ["Ga", 0.9357, 0.1498, 0.6327], ["O", 0.5737, 0.5172, 0.2772], ["O", 0.2509, 0.0776, 0.7488], ["Sc", 0.731, 0.6082, 0.2744], ["O", 0.1638, 0.321, 0.8681], ["Ga", 0.0024, 0.633, 0.6899], ["O", 0.3861, 0.4274, 0.8722], ["O", 0.2401, 0.134, 0.9897], ["Sc", 0.2378, 0.4763, 0.2324], ["O", 0.741, 0.3495, 0.5094], ["Sc", 0.7713, 0.7614, 0.5907], ["O", 0.6982, 0.9923, 0.1397], ["Sc", 0.3039, 0.3079, 0.9926], ["O", 0.6976, 0.1121, 0.4019], ["O", 0.4049, 0.8998, 0.7638], ["O", 0.8145, 0.418, 0.7959], ["Sc", 0.4729, 0.6046, 0.9351], ["Ga", 0.2737, 0.7422, 0.0676], ["O", 0.9327, 0.9021, 0.2082], ["O", 0.1775, 0.3412, 0.5902], ["Ga", 0.6892, 0.0326, 0.5512], ["Sc", 0.3446, 0.0041, 0.6147], ["O", 0.5961, 0.2687, 0.7368], ["Sc", 0.9902, 0.4026, 0.8657], ["O", 0.623, 0.7479, 0.2734], ["O", 0.9602, 0.2362, 0.7744], ["O", 0.1721, 0.3487, 0.3473], ["Sc", 0.5686, 0.8165, 0.7708], ["Sc", 0.2482, 0.435, 0.7287], ["O", 0.9217, 0.6488, 0.2609], ["O", 0.7511, 0.8965, 0.4649], ["Sc", 0.5636, 0.8695, 0.1392], ["O", 0.6103, 0.4767, 0.9433], ["O", 0.0196, 0.0717, 0.9943], ["Sc", 0.1122, 0.1441, 0.849], ["O", 0.2695, 0.6249, 0.6281], ["Sc", 0.7378, 0.3852, 0.0676], ["O", 0.9524, 0.2116, 0.4862], ["Sc", 0.5704, 0.3442, 0.5787], ["O", 0.0978, 0.7094, 0.382], ["Sc", 0.795, 0.2653, 0.3565], ["Sc", 0.2822, 0.7458, 0.7701], ["O", 0.8865, 0.1448, 0.2314], ["O", 0.4306, 0.72, 0.4355], ["O", 0.5907, 0.7536, 0.5968], ["O", 0.4029, 0.4186, 0.6137], ["Sc", 0.156, 0.0157, 0.0952], ["Sc", 0.0632, 0.8926, 0.5969], ["O", 0.9331, 0.3813, 0.3067], ["O", 0.6687, 0.2569, 0.9661], ["O", 0.4906, 0.1716, 0.2016], ["O", 0.4831, 0.2854, 0.4207], ["Sc", 0.1692, 0.0378, 0.3625], ["Sc", 0.5862, 0.1215, 0.0576], ["O", 0.1797, 0.9037, 0.2457], ["O", 0.1401, 0.1419, 0.2245], ["O", 0.3317, 0.5173, 0.392], ["O", 0.774, 0.1216, 0.6572], ["O", 0.1112, 0.4328, 0.1168], ["O", 0.0852, 0.7629, 0.777], ["O", 0.2369, 0.8674, 0.5655], ["Sc", 0.4692, 0.603, 0.5986], ["Sc", 0.0194, 0.2762, 0.1878], ["O", 0.7764, 0.5592, 0.0995], ["O", 0.2878, 0.6571, 0.9246], ["Sc", 0.7581, 0.5887, 0.8914], ["Sc", 0.9643, 0.5434, 0.1126], ["Sc", 0.8596, 0.0003, 0.3391], ["O", 0.9864, 0.0083, 0.7165], ["O", 0.7844, 0.0722, 0.9072], ["O", 0.7324, 0.8916, 0.7168], ["O", 0.7812, 0.6248, 0.4585], ["O", 0.3148, 0.1012, 0.4542], ["O", 0.6323, 0.7147, 0.9027], ["Ga", 0.0147, 0.746, 0.9302], ["Sc", 0.7914, 0.4859, 0.6113], ["Sc", 0.7633, 0.2297, 0.8114], ["Sc", 0.864, 0.006, 0.0656], ["O", 0.9619, 0.7517, 0.568], ["O", 0.525, 0.0005, 0.5392], ["O", 0.5091, 0.9702, 0.9957], ["Sc", 0.0421, 0.3637, 0.467], ["O", 0.687, 0.317, 0.2196], ["O", 0.0859, 0.7229, 0.0806], ["O", 0.977, 0.5185, 0.5427], ["O", 0.4469, 0.2031, 0.9405], ["O", 0.0855, 0.5121, 0.7597], ["Sc", 0.3112, 0.3458, 0.471], ["Ga", 0.053, 0.7883, 0.237], ["Ga", 0.5321, 0.3365, 0.8738], ["Sc", 0.2565, 0.6847, 0.4582], ["O", 0.8954, 0.8583, 0.9376], ["O", 0.4573, 0.7176, 0.0904], ["O", 0.9441, 0.5919, 0.9358], ["O", 0.3714, 0.3985, 0.1429], ["O", 0.6175, 0.5103, 0.6274], ["O", 0.487, 0.935, 0.2925], ["Sc", 0.4526, 0.6439, 0.2661], ["Ga", 0.8492, 0.9572, 0.8108], ["O", 0.0157, 0.9818, 0.449], ["O", 0.2739, 0.6552, 0.2125], ["Ga", 0.9505, 0.6402, 0.4281], ["Sc", 0.5115, 0.3476, 0.2513], ["Sc", 0.4879, 0.0998, 0.3663], ["Sc", 0.5652, 0.8402, 0.4264], ["O", 0.2588, 0.8951, 0.9959], ["Sc", 0.3631, 0.0239, 0.9054], ["O", 0.9136, 0.3596, 0.0374], ["O", 0.4524, 0.6679, 0.7649]]}, "structure_after_r2scan": {"lattice_angstrom": [[11.423, -0.062, 0.023], [-0.062, 11.128, -0.126], [0.023, -0.126, 10.671]], "sites_fractional": [["O", 0.8313, 0.6484, 0.7342], ["Ga", 0.9493, 0.1339, 0.6173], ["O", 0.572, 0.5068, 0.2897], ["O", 0.2241, 0.0465, 0.7357], ["Sc", 0.7267, 0.5974, 0.2846], ["O", 0.1703, 0.3166, 0.8577], ["Ga", 0.9968, 0.6357, 0.6954], ["O", 0.3923, 0.4197, 0.8592], ["O", 0.2417, 0.1265, 0.989], ["Sc", 0.2352, 0.4787, 0.2185], ["O", 0.7311, 0.375, 0.4863], ["Sc", 0.7688, 0.7763, 0.6062], ["O", 0.698, 0.9819, 0.1276], ["Sc", 0.3098, 0.2974, 0.9765], ["O", 0.6934, 0.1255, 0.3952], ["O", 0.3989, 0.8956, 0.752], ["O", 0.8173, 0.4149, 0.7971], ["Sc", 0.4615, 0.5825, 0.9493], ["Ga", 0.2699, 0.7404, 0.081], ["O", 0.9409, 0.9136, 0.2396], ["O", 0.1737, 0.3465, 0.5803], ["Ga", 0.6788, 0.0499, 0.5467], ["Sc", 0.3455, 0.9963, 0.6027], ["O", 0.6069, 0.2671, 0.7048], ["Sc", 0.9962, 0.4019, 0.8642], ["O", 0.6251, 0.7365, 0.2699], ["O", 0.9681, 0.2379, 0.7596], ["O", 0.1644, 0.3512, 0.3309], ["Sc", 0.5668, 0.83, 0.8047], ["Sc", 0.2472, 0.4417, 0.7224], ["O", 0.9128, 0.6557, 0.2629], ["O", 0.7518, 0.9094, 0.4718], ["Sc", 0.5817, 0.8423, 0.1149], ["O", 0.6101, 0.4775, 0.9342], ["O", 0.0226, 0.0952, 0.017], ["Sc", 0.1051, 0.1403, 0.8484], ["O", 0.279, 0.6385, 0.6345], ["Sc", 0.7398, 0.3772, 0.0454], ["O", 0.9354, 0.2229, 0.4731], ["Sc", 0.5646, 0.3593, 0.5553], ["O", 0.0941, 0.6972, 0.3871], ["Sc", 0.7924, 0.2756, 0.3437], ["Sc", 0.2853, 0.7426, 0.7983], ["O", 0.884, 0.146, 0.2301], ["O", 0.4351, 0.7209, 0.4413], ["O", 0.5924, 0.7641, 0.6102], ["O", 0.3989, 0.4224, 0.6041], ["Sc", 0.1565, 0.0117, 0.1008], ["Sc", 0.0814, 0.8952, 0.6366], ["O", 0.9328, 0.3924, 0.2873], ["O", 0.6541, 0.2541, 0.9426], ["O", 0.4929, 0.1635, 0.1734], ["O", 0.4756, 0.2835, 0.4009], ["Sc", 0.1722, 0.0224, 0.382], ["Sc", 0.6011, 0.1037, 0.0341], ["O", 0.1811, 0.895, 0.2495], ["O", 0.1347, 0.1291, 0.2416], ["O", 0.3284, 0.513, 0.3844], ["O", 0.7891, 0.1102, 0.6513], ["O", 0.108, 0.4266, 0.1006], ["O", 0.0911, 0.7655, 0.7885], ["O", 0.2289, 0.8783, 0.5286], ["Sc", 0.472, 0.619, 0.6116], ["Sc", 0.026, 0.2627, 0.1756], ["O", 0.7731, 0.5472, 0.1034], ["O", 0.2807, 0.6329, 0.9405], ["Sc", 0.7539, 0.6014, 0.9101], ["Sc", 0.9559, 0.5229, 0.1293], ["Sc", 0.8728, 0.0213, 0.3694], ["O", 0.9857, 0.0085, 0.7454], ["O", 0.7919, 0.0872, 0.9228], ["O", 0.7291, 0.8921, 0.7485], ["O", 0.778, 0.6362, 0.47], ["O", 0.3196, 0.1023, 0.4459], ["O", 0.6421, 0.7339, 0.9473], ["Ga", 0.012, 0.7427, 0.9432], ["Sc", 0.7825, 0.4939, 0.6169], ["Sc", 0.7716, 0.2317, 0.7961], ["Sc", 0.8674, 0.0149, 0.087], ["O", 0.9628, 0.7663, 0.5801], ["O", 0.5235, 0.006, 0.5327], ["O", 0.5194, 0.9527, 0.962], ["Sc", 0.0373, 0.3699, 0.4596], ["O", 0.6852, 0.3104, 0.2], ["O", 0.0924, 0.7246, 0.0898], ["O", 0.9671, 0.5221, 0.5457], ["O", 0.4406, 0.1896, 0.9015], ["O", 0.0872, 0.5187, 0.7603], ["Sc", 0.3072, 0.3437, 0.457], ["Ga", 0.0469, 0.7859, 0.2469], ["Ga", 0.5327, 0.3283, 0.848], ["Sc", 0.2581, 0.6899, 0.4494], ["O", 0.9073, 0.8657, 0.9596], ["O", 0.4485, 0.7094, 0.0954], ["O", 0.9404, 0.5917, 0.947], ["O", 0.3747, 0.4072, 0.1257], ["O", 0.6122, 0.5185, 0.6359], ["O", 0.4981, 0.927, 0.281], ["Sc", 0.4538, 0.633, 0.2726], ["Ga", 0.8505, 0.9607, 0.8309], ["O", 0.0188, 0.0112, 0.4975], ["O", 0.2748, 0.66, 0.2314], ["Ga", 0.9432, 0.6506, 0.4367], ["Sc", 0.5133, 0.3414, 0.2292], ["Sc", 0.4882, 0.0947, 0.348], ["Sc", 0.5713, 0.8403, 0.4239], ["O", 0.2625, 0.8826, 0.9873], ["Sc", 0.3604, 0.0175, 0.8969], ["O", 0.9115, 0.3472, 0.0298], ["O", 0.4583, 0.6761, 0.7932]]}, "run_times": ["r²SCAN and HSE06 on the channel's crystal in our DFT code (4 atoms): 11 s on 16 vCPUs (Intel Xeon).", "melt and quench of the insulator on the channel with PET-MAD, 10 runs (292 atoms): 1,107 to 1,439 s each on 16 vCPUs (AMD EPYC).", "r²SCAN relaxation of the stack in our DFT code, 10 runs (382 atoms): 378 to 1,199 s each on 16 vCPUs (Intel Xeon).", "melt, quench and vibrations of the glass with PET-MAD, on its energy's gradient, 6 runs (110 atoms): 4,109 to 4,244 s each on 4 vCPUs (AMD EPYC).", "r²SCAN relaxation of the glass in our DFT code, 6 runs (110 atoms): 87 to 909 s each on 16 vCPUs (AMD EPYC, Intel Xeon).", "levels of the glass in our DFT code, once with HSE06 and twice with dielectric-dependent PBE0, 6 runs (110 atoms): 271 to 632 s each on 16 vCPUs (AMD EPYC)."]}